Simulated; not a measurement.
{"formula": "YCrMnSi2", "space_group": "I-4m2", "property": "orbital make-up of the electronic states", "method": {"name": "r²SCAN, with Löwdin's projections of the states", "program": "our DFT code", "known_error": "In our tests on 61 crystals, our DFT code and VASP agreed within 0.05 eV on a centre and 1 point on a share nine times in ten, but another choice of orbitals often changes a share by 10 to 60% of itself, and typically moves a centre by 0.1 eV, or by 0.3 for an early metal's d and 0.7 for a metal's p."}, "notes": ["Our DFT code projects the states on free atoms' orbitals, made orthogonal by Löwdin's method, and our own script averages over energy, so counts and shares are approximate.", "A shell's centre is the mean energy of the middle 80% of its filled states, over all its element's atoms, and its marks are the means around their 10% and 90% points. Its count includes its share of the bonds, so a formally empty shell has one too.", "Energies are from the Fermi level, and states are counted down to −12 eV, or −17 for Y 4d, Cr 3d and Si 3p. A shell may have gaps between its marks, so its centre is a mean and needn't be a level. Weight in a distant band can pull a mark far out, and the centre too.", "Densities of states are of both spins, and are converged to about 5%, except beside narrow peaks and in dips. Those at the Fermi level are averaged over about 0.1 eV, so beside a steep edge they take in its tail.", "The rest of the states lies in shells that aren't named, such as most elements' outer s, or in no orbital, as between the atoms. Most metals' empty p shells aren't projected on, so their neighbours' counts and shares take in part of that weight.", "The d shell of Y is wide enough to take in part of the neighbours' states, so its weight in the filled states and at the Fermi level can be too high.", "The remaining notes are on the crystal's structure and ground state.", "r²SCAN can give a metal moments that are too large, or that the real one lacks, and can choose the wrong order."], "values": {"filled_shells": {"Y 4d": {"electrons_per_atom": 2.2, "centre_eV": -2.94, "lower_mark_eV": -7.9, "upper_mark_eV": -0.8}, "Cr 3d": {"electrons_per_atom": 5.1, "centre_eV": -2.37, "lower_mark_eV": -4.4, "upper_mark_eV": -0.9}, "Mn 3d": {"electrons_per_atom": 5.6, "centre_eV": -3.24, "lower_mark_eV": -4.6, "upper_mark_eV": -1.4}, "Si 3p": {"electrons_per_atom": 3.2, "centre_eV": -3.51, "lower_mark_eV": -6.2, "upper_mark_eV": -1.4}}, "states_at_the_fermi_level_per_eV_per_atom": 0.34, "mean_states_per_eV_per_atom_in_ranges_from_the_fermi_level": {"−1.5 to 0 eV": 0.43, "−0.3 to 0 eV": 0.25, "0 to 0.3 eV": 0.51, "0 to 1.5 eV": 0.78}, "shares_at_the_fermi_level_percent": {"Cr 3d": 39, "Mn 3d": 18, "Si 3p": 18, "Y 4d": 14, "the rest": 11}, "states_at_the_fermi_level_per_eV_per_atom_of_its_element": {"Y 4d": 0.24, "Cr 3d": 0.65, "Mn 3d": 0.31, "Si 3p": 0.15}}, "structure": {"cell": {"a": 4.01, "c": 10.495}, "sites": [["Y", "2a", 0, 0, 0], ["Cr", "2c", 0, 0.5, 0.25], ["Mn", "2d", 0, 0.5, 0.75], ["Si", "4e", 0, 0, 0.3865]], "relaxed_in": "r²SCAN", "starting_structure": "a calculated one from the Alexandria database"}, "ground_state": {"method": "r²SCAN", "program": "our DFT code", "energy_above_hull_meV_per_atom": 0, "magnetic_order": "ferrimagnetic"}, "notes_on_the_results": {"notes": ["Within 1.5 eV of the Fermi level the density of states, per eV and atom and averaged over about 0.1 eV, is highest (1.00) at +1.30 eV. Within 1.5 eV of the Fermi level it is lowest (0.22) at −0.25 eV."]}, "run_times": {"this_property": ["Our DFT code, r²SCAN single point with density of states (5 atoms, 10×10×10 k-mesh, 18×18×18 k-mesh for the density of states, spin-polarised): 51 s on 16 vCPUs (Intel Xeon)."]}}